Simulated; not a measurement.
{"formula": "Ag8OF6", "space_group": "R-3", "property": "orbital make-up of the electronic states", "method": {"name": "r²SCAN, with Löwdin's projections of the states", "program": "our DFT code", "known_error": "In our tests on 61 crystals, our DFT code and VASP agreed within 0.05 eV on a centre and 1 point on a share nine times in ten, but another choice of orbitals often changes a share by 10 to 60% of itself, and typically moves a centre by 0.1 eV, or by 0.3 for an early metal's d and 0.7 for a metal's p."}, "notes": ["Our DFT code projects the states on free atoms' orbitals, made orthogonal by Löwdin's method, and our own script averages over energy, so counts and shares are approximate.", "A shell's centre is the mean energy of the middle 80% of its filled states, over all its element's atoms, and its marks are the means around their 10% and 90% points. Its count includes its share of the bonds, so a formally empty shell has one too.", "What a shell has below the lowest energy that is counted, as in the 2s bands of N, O and F, is left out, so its count can be short.", "Energies are from the Fermi level, and states are counted down to −12 eV. A shell may have gaps between its marks, so its centre is a mean and needn't be a level. Weight in a distant band can pull a mark far out, and the centre too.", "Densities of states are of both spins, and are converged to about 5%, except beside narrow peaks and in dips. Those at the Fermi level are averaged over about 0.1 eV, so beside a steep edge they take in its tail.", "The rest of the states lies in shells that aren't named, such as most elements' outer s, or in no orbital, as between the atoms. Most metals' empty p shells aren't projected on, so their neighbours' counts and shares take in part of that weight.", "The remaining notes are on the crystal's structure and ground state.", "r²SCAN puts Cu's and Ag's filled d levels too high, so such a compound's gap is typically 1 to 2 eV too narrow, and can close."], "structure": {"cell": {"a": 8.66, "c": 10.352}, "sites": [["Ag", "6c", 0, 0, 0.3573], ["Ag", "18f", 0.014, 0.2067, 0.1382], ["O", "3a", 0, 0, 0], ["F", "18f", 0.0169, 0.2708, 0.6132]], "relaxed_in": "r²SCAN", "starting_structure": "a calculated one from the Alexandria database"}, "values": {"filled_shells": {"Ag 4d": {"electrons_per_atom": 9.8, "centre_eV": -2.44, "lower_mark_eV": -4.5, "upper_mark_eV": -1.2}, "O 2p": {"electrons_per_atom": 5.1, "centre_eV": -3.66, "lower_mark_eV": -5.8, "upper_mark_eV": -0.2}, "F 2p": {"electrons_per_atom": 5.7, "centre_eV": -4.16, "lower_mark_eV": -5.4, "upper_mark_eV": -1.4}}, "states_at_the_fermi_level_per_eV_per_atom": null, "mean_states_per_eV_per_atom_in_ranges_from_the_fermi_level": {"−1.5 to 0 eV": 0.85, "−0.3 to 0 eV": 0.59, "0 to 0.3 eV": 0.02, "0 to 1.5 eV": 0.061}, "shares_at_the_fermi_level_percent": {"Ag 4d": 57, "O 2p": 24, "F 2p": 13, "the rest": 7}, "states_at_the_fermi_level_per_eV_per_atom_of_its_element": null}, "ground_state": {"method": "r²SCAN", "program": "our DFT code", "energy_above_hull_meV_per_atom": 32, "magnetic_order": "none"}, "notes_on_the_results": {"notes": ["No value is given for the states at the Fermi level, since the states vary too steeply with energy there for an average to describe them.", "Within 1.5 eV of the Fermi level the density of states, per eV and atom and averaged over about 0.1 eV, is highest (1.79) at the lower end of that range. Within 1.5 eV of the Fermi level it is lowest (0.024) at +0.20 eV."]}, "run_times": {"this_property": ["Our DFT code, r²SCAN single point with density of states (15 atoms, 6×6×6 k-mesh, 11×11×11 k-mesh for the density of states): 28 s on 16 vCPUs (AMD EPYC)."]}}